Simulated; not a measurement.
{"material": "amorphous SiO₂/largely crystalline HfO₂ with an oxide layer of 75% Pb and 25% V", "family": "dipole layers between amorphous silica and largely crystalline hafnia", "design": {"dopant": "Pb", "codopant": "V", "share": 25}, "added_cations_1e14_per_cm2": {"Pb": 5.44, "V": 1.81}, "method": "Learned potentials made this structure. NEP89 quenched the two films, and PET-MAD relaxed them, and then, with every mass set to 25 u, melted the middle of the stack at 5000 K, held it at 3200 K for 4.5 ps, cooled it to 1400 K in 9 ps and then to 100 K, and relaxed it. r²SCAN at 500 eV (PAW, Γ point, dipole correction) then relaxed it for up to 12 steps, towards 0.12 eV/Å. Atoms tagged 0 stayed where the potentials put them, and those tagged 2 moved as one body. The undoped stacks' and crystalline oxides' values were calculated beforehand in the DFT code, with the same PAW files. A threshold shift is the vacuum step of a blank, which is the same stack with a layer of HfO₂, less this stack's.", "check_against_measurements": "This method missed its check: for six elements, differences between mean shifts were 0.32 V off, where 0.25 was allowed and predicting no change gives 0.44. That supports a large change's direction, and not its size. The other quantities are unchecked. No measured shift was compared for Pb. No measured shift was compared for V.", "limits": "There is no silicon channel, gate metal or fixed charge, and the layer was put at the interface by hand. The potentials have no explicit long-range electrostatics. PET-MAD's energies favour large dipoles more than r²SCAN's do, so it probably exaggerates differences between layers. The slab's free faces can set its gap. The melt's height is fixed by an assumed volume for each oxide, which the added thickness mostly repeats.", "note": "This is one small glass. Its step scatters from glass to glass by 0.6 to 1.2 V, depending on the layer, so only the mean of many is a prediction. A state's shares are as the DFT code divides it among the atoms, and another division would give other shares.", "zero_of_the_shifts": "The blank only adds HfO₂ to HfO₂, which should shift nothing, yet its vacuum step lies 0.26 ± 0.05 V from that of the stack with no layer, for an unknown cause. So the zero of these shifts is unsure by about that much, and those from the blank were mostly more negative than the measured ones.", "threshold_shift_of_all_cells_V": {"mean": -0.784, "standard_error": 0.07, "cells": 127, "mean_from_the_stack_with_no_layer": -0.523}, "r2SCAN": {"vacuum_step_hafnia_less_silica_eV": -0.779, "slab_gap_eV": 2.978, "highest_filled_state_shares": {"Si": 0.0, "O": 0.95, "Hf": 0.05, "Pb": 0.0, "V": 0.0}, "lowest_empty_state_shares": {"Si": 0.0, "O": 0.29, "Hf": 0.04, "Pb": 0.06, "V": 0.61}, "threshold_shift_V": -0.748, "largest_force_left_eV_per_angstrom": 0.093, "dopants": {"Pb": {"effective_coordination_number": 3.3, "oxygen_bond_angstrom": 2.334, "share_of_its_oxygens_on_Si": 0.21, "share_of_its_oxygens_on_Hf": 0.63}, "V": {"effective_coordination_number": 3.74, "oxygen_bond_angstrom": 1.704, "share_of_its_oxygens_on_Si": 0.25, "share_of_its_oxygens_on_Hf": 0.38}}, "Si_O_Si_bridges": 44, "oxygens_on_one_Si": 8, "O_O_bonds": 0}, "structure_from_the_learned_potentials": {"cell_angstrom": [10.5, 10.5, 30.0], "elements": "Si Si O O Si O Si O Si Si O O O O O O Si O O Si O O Si O O O O O Si O O O O Si O O Si Si O O Si O Si Si O O Si Si O O O O O O Si O O O O O O O Si O O Si O Si Si O O Si O O O Hf Hf O Hf Hf O Hf Hf O O O O O O Hf O O O O O O O O O Hf Hf O O O Hf Hf O O O Hf O O O O Hf O Hf O O Hf Hf O Hf Hf Hf Hf O O O O O Hf O Hf O O O O O Hf O O O Hf O O O O Pb V Pb O O O O Pb O O V Pb Pb Pb O", "tags": "1010111100011110001000011011000000011001111000111010100111000110000100011122122211121221221112212221211211121222212111221211212111222211212111221111111111111111111", "positions_angstrom": [[0.9, 3.916, 13.423], [3.743, 7.962, 6.374], [10.43, 4.959, 12.623], [6.683, 7.696, 8.269], [0.261, 6.517, 12.227], [1.36, 8.076, 9.545], [5.764, 8.231, 11.479], [2.714, 5.646, 9.449], [7.82, 4.75, 7.427], [2.595, 2.684, 7.704], [5.491, 1.182, 6.54], [2.661, 0.992, 12.884], [1.867, 6.824, 12.487], [5.22, 0.326, 13.416], [4.302, 7.986, 12.176], [7.615, 5.301, 8.946], [2.109, 6.927, 8.684], [10.08, 1.79, 8.54], [3.476, 7.051, 14.668], [6.416, 6.373, 9.154], [4.412, 10.348, 8.502], [3.906, 3.559, 8.023], [4.159, 0.345, 6.966], [0.388, 2.38, 13.308], [6.954, 8.372, 12.599], [9.396, 4.462, 7.264], [4.594, 2.832, 12.862], [4.441, 1.1, 10.932], [6.806, 7.455, 6.657], [1.114, 6.364, 7.552], [6.284, 1.548, 9.037], [2.072, 2.208, 9.14], [2.573, 7.153, 5.522], [4.028, 4.717, 9.144], [5.128, 5.672, 8.491], [0.017, 3.389, 10.479], [10.246, 8.092, 9.766], [6.64, 1.864, 7.471], [7.368, 5.939, 6.402], [4.306, 5.49, 12.821], [1.178, 0.935, 13.531], [0.767, 4.352, 14.982], [9.944, 0.118, 11.482], [9.496, 8.738, 6.729], [3.752, 9.564, 6.074], [1.523, 3.654, 7.03], [4.238, 1.22, 12.555], [0.594, 2.104, 9.747], [4.29, 4.076, 10.607], [0.493, 5.216, 5.334], [6.167, 6.857, 10.664], [6.892, 3.44, 7.194], [2.295, 3.959, 12.61], [9.544, 8.254, 8.29], [1.056, 6.641, 5.96], [10.145, 6.732, 10.71], [9.612, 9.237, 10.7], [0.668, 0.798, 10.676], [3.296, 7.754, 7.938], [2.926, 1.389, 6.813], [8.011, 1.134, 7.074], [7.96, 8.125, 15.066], [3.835, 4.09, 12.166], [10.473, 7.84, 5.777], [5.292, 7.533, 6.042], [9.605, 1.288, 7.046], [10.063, 10.273, 6.664], [5.29, 0.384, 9.762], [0.107, 3.94, 6.326], [7.954, 8.522, 6.187], [10.096, 2.412, 5.938], [3.438, 6.899, 13.083], [1.252, 0.653, 15.094], [5.937, 9.316, 20.999], [1.992, 4.138, 22.849], [8.712, 0.637, 24.231], [5.064, 10.424, 17.202], [4.71, 7.643, 22.655], [3.465, 0.64, 24.24], [6.126, 2.389, 23.13], [8.654, 1.064, 11.651], [4.326, 6.835, 16.607], [10.398, 3.856, 16.711], [9.962, 4.142, 22.645], [3.947, 1.453, 16.736], [9.961, 0.64, 22.648], [4.761, 2.393, 24.607], [2.954, 7.544, 20.181], [4.711, 0.643, 22.653], [0.878, 5.89, 23.13], [1.54, 2.695, 17.237], [6.306, 4.275, 18.751], [3.33, 4.61, 19.384], [9.96, 7.641, 22.646], [1.991, 7.641, 22.85], [9.702, 9.963, 17.272], [10.009, 2.392, 24.605], [7.569, 9.39, 24.654], [7.568, 5.885, 24.66], [4.947, 7.631, 20.346], [6.126, 9.39, 23.132], [0.168, 10.307, 12.92], [5.76, 5.883, 20.989], [2.318, 2.39, 24.666], [1.816, 5.99, 19.261], [10.437, 0.799, 20.55], [4.171, 4.469, 16.421], [2.319, 9.39, 24.665], [4.017, 9.92, 19.191], [3.463, 7.64, 24.242], [7.24, 0.639, 22.839], [4.711, 4.147, 22.655], [1.991, 0.64, 22.852], [9.585, 2.01, 16.855], [0.878, 2.389, 23.134], [6.117, 2.41, 21.05], [8.258, 0.706, 17.665], [4.263, 2.255, 19.387], [10.01, 9.386, 24.605], [8.714, 7.636, 24.232], [2.067, 9.222, 19.256], [7.567, 2.387, 24.654], [5.284, 0.669, 20.325], [3.444, 3.112, 17.668], [0.877, 9.389, 23.134], [0.868, 0.691, 16.999], [7.241, 4.14, 22.84], [4.761, 8.746, 16.349], [0.612, 2.547, 21.025], [5.151, 7.096, 18.504], [7.237, 7.637, 22.847], [3.463, 4.139, 24.241], [10.01, 5.887, 24.602], [8.714, 4.137, 24.23], [0.53, 5.878, 20.898], [8.086, 6.43, 18.631], [4.76, 5.89, 24.617], [6.277, 6.005, 16.37], [2.318, 5.89, 24.661], [5.074, 4.029, 20.349], [0.651, 7.745, 18.814], [8.829, 1.129, 19.558], [4.762, 9.392, 24.611], [6.124, 5.887, 23.138], [0.38, 4.893, 18.297], [9.804, 7.387, 13.216], [1.277, 0.621, 19.062], [0.761, 9.437, 20.953], [5.953, 4.185, 14.979], [7.224, 5.378, 17.728], [9.448, 7.747, 20.366], [5.875, 9.533, 10.501], [6.8, 0.494, 16.246], [2.505, 6.612, 17.411], [1.958, 9.467, 17.233], [8.593, 3.321, 11.379], [8.397, 4.437, 16.842], [6.434, 0.367, 18.732], [8.054, 7.335, 13.653], [7.308, 0.017, 13.968], [0.688, 7.769, 16.493], [9.532, 4.137, 20.43], [7.474, 5.788, 13.752]]}, "structure_after_r2SCAN": {"cell_angstrom": [10.5, 10.5, 30.0], "elements": "Si Si O O Si O Si O Si Si O O O O O O Si O O Si O O Si O O O O O Si O O O O Si O O Si Si O O Si O Si Si O O Si Si O O O O O O Si O O O O O O O Si O O Si O Si Si O O Si O O O Hf Hf O Hf Hf O Hf Hf O O O O O O Hf O O O O O O O O O Hf Hf O O O Hf Hf O O O Hf O O O O Hf O Hf O O Hf Hf O Hf Hf Hf Hf O O O O O Hf O Hf O O O O O Hf O O O Hf O O O O Pb V Pb O O O O Pb O O V Pb Pb Pb O", "tags": "1010111100011110001000011011000000011001111000111010100111000110000100011122122211121221221112212221211211121222212111221211212111222211212111221111111111111111111", "positions_angstrom": [[0.967, 4.008, 13.315], [3.743, 7.962, 6.374], [10.448, 5.022, 12.551], [6.683, 7.696, 8.269], [0.285, 6.588, 12.206], [1.373, 8.097, 9.528], [5.799, 8.262, 11.443], [2.707, 5.638, 9.445], [7.82, 4.75, 7.427], [2.595, 2.684, 7.704], [5.491, 1.182, 6.54], [2.677, 1.065, 12.808], [1.888, 6.899, 12.481], [5.234, 0.408, 13.405], [4.315, 8.039, 12.08], [7.615, 5.301, 8.946], [2.109, 6.927, 8.684], [10.08, 1.79, 8.54], [3.577, 7.322, 14.612], [6.416, 6.373, 9.154], [4.412, 10.348, 8.502], [3.906, 3.559, 8.023], [4.159, 0.345, 6.966], [0.417, 2.482, 13.271], [6.982, 8.419, 12.561], [9.396, 4.462, 7.264], [4.614, 2.907, 12.86], [4.477, 1.15, 10.918], [6.806, 7.455, 6.657], [1.114, 6.364, 7.552], [6.284, 1.548, 9.037], [2.072, 2.208, 9.14], [2.573, 7.153, 5.522], [4.028, 4.717, 9.144], [5.128, 5.672, 8.491], [0.001, 3.449, 10.42], [10.26, 8.133, 9.758], [6.64, 1.864, 7.471], [7.368, 5.939, 6.402], [4.278, 5.563, 12.859], [1.211, 1.036, 13.484], [0.981, 4.552, 14.84], [9.952, 0.17, 11.492], [9.496, 8.738, 6.729], [3.752, 9.564, 6.074], [1.523, 3.654, 7.03], [4.264, 1.3, 12.536], [0.59, 2.144, 9.738], [4.381, 4.141, 10.607], [0.493, 5.216, 5.334], [6.192, 6.87, 10.66], [6.892, 3.44, 7.194], [2.311, 4.005, 12.432], [9.544, 8.254, 8.29], [1.056, 6.641, 5.96], [10.148, 6.784, 10.699], [9.65, 9.296, 10.686], [0.67, 0.869, 10.7], [3.296, 7.754, 7.938], [2.926, 1.389, 6.813], [8.011, 1.134, 7.074], [7.999, 8.221, 15.017], [3.879, 4.165, 12.15], [10.473, 7.84, 5.777], [5.292, 7.533, 6.042], [9.605, 1.288, 7.046], [10.063, 10.273, 6.664], [5.295, 0.398, 9.755], [0.107, 3.94, 6.326], [7.954, 8.522, 6.187], [10.096, 2.412, 5.938], [3.465, 7.014, 13.058], [1.352, 0.802, 15.045], [6.188, 9.808, 20.898], [2.242, 4.639, 22.737], [8.961, 1.138, 24.119], [5.266, 10.815, 17.141], [4.96, 8.144, 22.544], [3.714, 1.14, 24.128], [6.375, 2.89, 23.018], [8.657, 1.109, 11.653], [4.595, 7.278, 16.513], [10.646, 4.229, 16.613], [10.212, 4.642, 22.533], [4.31, 1.949, 16.657], [10.211, 1.141, 22.537], [5.01, 2.894, 24.495], [3.206, 7.994, 20.093], [4.96, 1.144, 22.541], [1.128, 6.39, 23.019], [1.754, 3.024, 17.103], [6.551, 4.711, 18.649], [3.578, 5.071, 19.292], [10.209, 8.141, 22.534], [2.241, 8.142, 22.738], [9.87, 10.348, 17.285], [10.259, 2.893, 24.493], [7.819, 9.891, 24.542], [7.818, 6.386, 24.548], [5.197, 8.132, 20.24], [6.375, 9.89, 23.021], [0.182, 10.393, 12.934], [6.006, 6.377, 20.869], [2.568, 2.89, 24.554], [2.079, 6.446, 19.166], [10.671, 1.285, 20.447], [4.309, 4.886, 16.404], [2.569, 9.891, 24.553], [4.25, 10.376, 19.115], [3.713, 8.14, 24.13], [7.49, 1.14, 22.727], [4.96, 4.648, 22.543], [2.24, 1.14, 22.74], [9.774, 2.414, 16.767], [1.128, 2.89, 23.022], [6.367, 2.905, 20.94], [8.447, 1.127, 17.598], [4.445, 2.713, 19.362], [10.26, 9.886, 24.493], [8.964, 8.137, 24.12], [2.304, 9.665, 19.186], [7.817, 2.888, 24.542], [5.512, 1.166, 20.254], [3.618, 3.51, 17.636], [1.127, 9.89, 23.022], [1.015, 1.063, 16.944], [7.491, 4.64, 22.728], [4.987, 9.184, 16.157], [0.869, 3.03, 20.898], [5.395, 7.64, 18.382], [7.487, 8.138, 22.735], [3.713, 4.64, 24.129], [10.259, 6.388, 24.49], [8.963, 4.638, 24.118], [0.772, 6.354, 20.779], [8.296, 6.913, 18.49], [5.01, 6.391, 24.505], [6.462, 6.304, 16.29], [2.567, 6.391, 24.549], [5.316, 4.519, 20.259], [0.902, 8.19, 18.71], [9.073, 1.648, 19.466], [5.012, 9.893, 24.499], [6.373, 6.388, 23.026], [0.706, 5.298, 18.159], [9.851, 7.464, 13.2], [1.507, 1.067, 18.97], [0.995, 9.915, 20.855], [6.028, 4.365, 15.037], [7.487, 5.788, 17.621], [9.694, 8.203, 20.223], [5.913, 9.559, 10.466], [7.013, 0.846, 16.17], [2.788, 7.109, 17.35], [2.216, 9.914, 17.172], [8.607, 3.375, 11.382], [8.676, 4.859, 16.759], [6.645, 0.844, 18.65], [8.096, 7.414, 13.617], [7.319, 0.106, 13.944], [1.028, 8.185, 16.342], [9.797, 4.607, 20.304], [7.511, 5.869, 13.71]]}, "run_times": ["melt and quench of 2 cells with the learned potential PET-MAD, 64 runs (163 atoms): 3,244 to 5,828 s each on 4 vCPUs (AMD EPYC, Intel Xeon).", "r²SCAN relaxation, 127 runs (163 atoms): 108 to 819 s each on 16 vCPUs (AMD EPYC, Intel Xeon).", "HSE06 single point, 4 runs (163 atoms): 756 to 891 s each on 16 vCPUs (AMD EPYC)."]}